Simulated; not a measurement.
{"formula": "Re3As7", "space_group": "Im-3m", "property": "electron–phonon coupling and superconductivity", "method": {"name": "Harmonic phonons and their coupling to the electrons by linear response in r²SCAN, without spin–orbit coupling, and then the isotropic Eliashberg equations, with an assumed μ* of 0.13, the conventional value (arXiv:cond-mat/9604124), which we take at the phonons' root mean square energy", "program": "dft", "known_error": "In our tests on 39 superconductors it gave 0.3 to 5.5 times the measured transition temperature, and typically 1.3 times, on 20 its λ was typically 1.5 times the value inferred from experiment, and a few metals that hardly superconduct, or don't, got transitions of up to 12 K."}, "notes": ["The mesh of phonons stands for a supercell 15 Å wide. The electrons' smearing of 0.4 eV, with which the phonons were calculated, can hide a weak charge-density wave. For the sums over the Fermi surface, the phonons and their coupling were interpolated onto a much denser mesh.", "Our own script gets the gap at 0 K, which is Δ and not 2Δ, from the isotropic transition by Mitrović's fit, the coherence length from that gap, and the penetration depth from λ and the plasma energy, as means over directions for a crystal without defects."], "caution": "Some of these results are doubtful; see the notes after them.", "structure": {"cell": {"a": 8.794}, "sites": [["Re", "12e", 0.3407, 0, 0], ["As", "12d", 0.25, 0, 0.5], ["As", "16f", 0.1659, 0.1659, 0.1659]], "relaxed_in": "r²SCAN", "starting_structure": "a measured one from the Crystallography Open Database"}, "values": {"electron_phonon_coupling_lambda": 1.31, "lambda_by_the_element_that_moves": {"Re": 0.72, "As": 0.59}, "three_lowest_branches_share_of_lambda_percent": 11, "most_strongly_coupled_share_of_the_zone_that_gives_half_of_lambda_percent": 43, "superconducting_temperature_K": 17, "superconducting_temperature_at_other_mu_star_K": {"0.10": 19, "0.16": 14}, "superconducting_temperature_anisotropic_K": 17, "superconducting_temperature_by_mcmillans_formula_K": 16, "superconducting_temperature_by_allen_and_dynes_formula_K": 17, "superconducting_gap_meV": 3.0, "gap_spread_percent": 21, "london_penetration_depth_nm": 180, "coherence_length_nm": 4.9, "sommerfeld_coefficient_with_phonon_enhancement_mJ_per_K2_per_mol_of_formula_units": 40, "states_of_both_spins_at_fermi_level_per_eV_per_atom": 0.73, "plasma_energy_eV": 1.7, "root_mean_square_fermi_speed_1e6_m_per_s": 0.16, "coupling_weighted_logarithmic_mean_phonon_energy_meV": 16, "coupling_weighted_root_mean_square_phonon_energy_meV": 18, "lambda_times_mean_square_phonon_energy_meV2": 430, "phonon_energy_below_which_half_of_lambda_lies_meV": 14, "highest_phonon_energy_meV": 34}, "ground_state": {"method": "r²SCAN", "program": "dft", "energy_above_hull_meV_per_atom": 29, "magnetic_order": "none"}, "notes_on_the_results": {"notes": ["The density of states is averaged over much less than 0.1 eV, and a mean over that range differs from it.", "The anisotropic transition temperature is from equations that let the gap vary over the Fermi surface, and follow the density of states away from the Fermi level. At a quarter of that temperature, the middle 90% of the states at the Fermi level have gaps of 2.61 to 3.24 meV, a spread of 21% of their mean.", "With an eighth of the points on the mesh for the Fermi surface, λ comes out within 1%, and the transition within 0.1 K. The density of states on the mesh for the Fermi surface is 8% above the converged one, so λ is probably about as much too high. The figure that is given for the states at the Fermi level is the converged one, and not the mesh's. There were 2 runs, in which the phonons' mesh, the k-points and the Fermi surface's mesh stood for supercells of the following widths. At 15, 30 and 91 Å, the Fermi surface wasn't well resolved, and λ was 1.31. The run at 15, 30 and 122 Å gave this result. The phonons' own mesh wasn't refined.", "Its λ is over 1.3, and one so large is often overstated. In our test, three compounds with one got about two to four times the λ that measurements give. The Fermi level lies on a narrow peak, where the density of states is 50% above its mean over about 0.2 eV either way. The smeared phonons don't feel that peak, and scattering would wash it out, so λ may be too high. Spin–orbit coupling is left out, which may matter with Re."]}, "run_times": {"this_property": ["r²SCAN single point, 2 runs (20 atoms): 10 s (3×3×3 k-mesh) and 39 s (7×7×7 k-mesh) on 4 vCPUs (Intel Xeon).", "r²SCAN relaxation (20 atoms, 5×5×5 k-mesh, 2 steps): 7 s on 16 vCPUs (Intel Xeon).", "r²SCAN DFPT electron–phonon coupling with its ground state, Boltzmann resistivity and Eliashberg equations, 2 runs (20 atoms, 4×4×4 k-mesh, 2×2×2 q-mesh): 19 min (12×12×12 fine k- and q-mesh) and 22 min (16×16×16 fine k- and q-mesh) on 60 vCPUs (Intel Xeon).", "Together these used 41 vCPU-hours."]}}